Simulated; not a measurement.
{"material": "Cu₃Au(111) on SiC(110) (zinc blende structure)", "family": "metal films on covalent crystals", "design": {"metal": "Cu3Au(111)", "substrate": "SiC(110)"}, "interface": "Cu₃Au(111) on SiC(110) (zinc blende structure)", "metal_structure": "L1₂", "model": "A clean film on a clean face, at 0 K. It is strained to a common cell with at least six of its atoms to a layer, and never to a smaller one or a multiple of that, even where the two lattices match, so it usually meets the face at many different sites. The work of adhesion is the work to part them, or twice the metal's surface energy if that is less. The contact angle follows from it by the Young–Dupré equation.", "method": "r²SCAN+rVV10 with PAW at 450 eV, in the DFT code. The learned potential PET-MAD searched for the face's reconstruction and the film's placing, and DFT relaxed the lowest that it found, with the ceramic's lower half held and the film's outer layers rigid. There is no dipole correction. Each material's crystal and surface energy, and an insulator's band edges, were calculated once beforehand, and aren't among this design's timed runs.", "check_against_measurements": {"summary": "This method failed its check. The work of adhesion was compared with published wetting, mostly read at second hand. Nearly all is of liquid drops, whose works were divided by 0.78, the median ratio of the liquids' measured tensions to the calculated surface energies. On 27 pairs, changes were 0.65 J/m² off, where 0.45 was allowed and predicting none gives 0.61, and the values were 0.7 J/m² too high on average, perhaps because the measured faces were oxidised. Changes of metal on one crystal were 0.44 off, against 0.70, and changes of crystal 0.92, against 0.36. The angle was not scored, and the height and the barrier are unchecked. Only six of the listed crystals were compared, and no film of Sb, Bi or a compound.", "properties": {}}, "warnings": ["A barrier below about 1 eV may be no barrier at all, since r²SCAN's Fermi level stops near its own conduction edge, which lies up to 0.8 eV below HSE06's.", "The film is perfectly ordered, and none of its elements is let gather at a face. Its contact angle is only formal."], "work_of_adhesion_J_per_m2": 2.66, "work_to_part_J_per_m2": 2.66, "work_to_part_before_sides_relax_J_per_m2": 3.63, "work_to_part_by_PET_MAD_J_per_m2": 2.16, "given_back_as_sides_relax_J_per_m2": {"film": 0.38, "ceramic": 0.58}, "contact_angle_degrees": 51, "metal_surface_energy_J_per_m2": 1.63, "ceramic_surface_energy_mean_of_both_faces_J_per_m2": 3.4, "first_layer_above_highest_ceramic_atom_angstrom": 1.96, "first_layer_to_nearest_ceramic_atom": {"Au–C": {"least_angstrom": 2.66, "mean_angstrom": 2.86, "film_atoms": 4, "film_atoms_near_the_least": 3, "near_means_within_angstrom": 0.35}, "Au–Si": {"least_angstrom": 2.4, "mean_angstrom": 2.48, "film_atoms": 4, "film_atoms_near_the_least": 4, "near_means_within_angstrom": 0.35}, "Cu–C": {"least_angstrom": 1.99, "mean_angstrom": 2.33, "film_atoms": 12, "film_atoms_near_the_least": 8, "near_means_within_angstrom": 0.35}, "Cu–Si": {"least_angstrom": 2.39, "mean_angstrom": 2.64, "film_atoms": 12, "film_atoms_near_the_least": 8, "near_means_within_angstrom": 0.35}}, "in_the_top_angstrom_of_a_cell_of_the_bare_face": "1 C and 1 Si", "area_angstrom2": 93.7, "film_principal_strains": [0.0457, -0.0631], "angle_as_laid_between_film_shortest_in_plane_bond_and_face_shortest_repeat_degrees": 0.0, "k_mesh": [5, 2, 1], "electron_barrier_with_HSE06_edges_eV": 0.73, "ceramic_HSE06_gap_on_its_mesh_eV": 2.22, "barrier_range_over_the_middle_atoms_eV": 0.21, "barrier_definition": "The bulk's HSE06 conduction edge, lined up on the electrostatic potential at the slab's middle atoms, less the slab's r²SCAN+rVV10 Fermi level. The range is the span of those atoms' line-ups. That span is between single sites of a thin, relaxed slab, and isn't the mean's error. In 173 test designs the innermost atoms alone moved the mean by at most about 0.25 eV.", "bulk_HSE06_and_r2SCAN_edges_seconds_on_16_CPUs": 9, "crystals": ["Cu₃Au is indexed in Pm-3m, with a = 3.716 Å, as DFT relaxed it. It started from the Crystallography Open Database's entry 9013496, which PET-MAD relaxed first."], "structure_relaxed_by_PET_MAD": {"cell_angstrom": [[3.077, 4.352, 0.0], [-15.385, 8.703, 0.0], [0.0, 0.0, 27.319]], "elements": ["C", "C", "C", "C", "C", "C", "C", "Si", "Si", "Si", "Si", "Si", "Si", "Si", "C", "C", "C", "C", "C", "C", "C", "Si", "Si", "Si", "Si", "Si", "Si", "Si", "C", "C", "C", "C", "C", "C", "C", "Si", "Si", "Si", "Si", "Si", "Si", "Si", "C", "C", "C", "C", "C", "C", "C", "Si", "Si", "Si", "Si", "Si", "Si", "Si", "C", "C", "C", "C", "C", "C", "C", "Si", "Si", "Si", "Si", "Si", "Si", "Si", "C", "C", "C", "C", "C", "C", "C", "Si", "Si", "Si", "Si", "Si", "Si", "Si", "Cu", "Cu", "Cu", "Cu", "Cu", "Cu", "Cu", "Cu", "Cu", "Cu", "Cu", "Cu", "Au", "Au", "Au", "Au", "Cu", "Cu", "Cu", "Cu", "Cu", "Cu", "Cu", "Cu", "Cu", "Cu", "Cu", "Cu", "Au", "Au", "Au", "Au", "Cu", "Cu", "Cu", "Cu", "Cu", "Cu", "Cu", "Cu", "Cu", "Cu", "Cu", "Cu", "Au", "Au", "Au", "Au", "Cu", "Cu", "Cu", "Cu", "Cu", "Cu", "Cu", "Cu", "Cu", "Cu", "Cu", "Cu", "Au", "Au", "Au", "Au"], "positions_angstrom": [[-10.763, 12.006, 5.5], [-10.763, 7.654, 5.5], [-4.609, 7.654, 5.5], [-7.686, 7.654, 5.5], [-4.609, 3.303, 5.5], [1.545, 3.303, 5.5], [-1.532, 3.303, 5.5], [-12.301, 8.504, 5.724], [-9.224, 8.504, 5.724], [-6.147, 4.153, 5.724], [-6.147, 8.504, 5.724], [-3.07, 4.153, 5.724], [-12.301, 12.856, 5.724], [0.007, 4.153, 5.724], [-12.304, 9.826, 7.006], [-9.228, 9.826, 7.006], [-6.15, 5.474, 7.006], [-9.228, 5.474, 7.006], [-3.073, 5.474, 7.006], [0.004, 1.123, 7.006], [0.004, 5.474, 7.006], [-10.766, 10.889, 6.974], [-10.766, 6.537, 6.974], [-4.612, 6.537, 6.974], [-7.689, 6.537, 6.974], [-1.535, 6.537, 6.974], [1.542, 2.186, 6.974], [-1.535, 2.186, 6.974], [-10.77, 11.967, 8.569], [-10.77, 7.615, 8.569], [-4.616, 7.615, 8.569], [-7.693, 7.615, 8.569], [-4.616, 3.264, 8.569], [1.538, 3.264, 8.569], [-1.539, 3.264, 8.569], [-12.308, 8.703, 8.569], [-9.231, 8.703, 8.569], [-6.154, 4.352, 8.569], [-6.154, 8.703, 8.569], [-3.077, 4.352, 8.569], [0.0, 0.0, 8.569], [0.0, 4.352, 8.569], [-12.31, 9.793, 10.103], [-9.23, 9.786, 10.102], [-6.151, 5.437, 10.108], [-9.233, 5.432, 10.105], [-3.08, 5.441, 10.096], [0.002, 1.093, 10.094], [0.001, 5.446, 10.102], [-10.769, 10.875, 10.101], [-10.773, 6.525, 10.111], [-4.614, 6.527, 10.107], [-7.695, 6.518, 10.1], [-1.538, 6.522, 10.098], [1.54, 2.18, 10.109], [-1.532, 2.175, 10.098], [-10.774, 11.984, 11.64], [-10.777, 7.628, 11.66], [-4.605, 7.621, 11.663], [-7.69, 7.603, 11.651], [-4.614, 3.264, 11.647], [1.537, 3.295, 11.645], [-1.535, 3.286, 11.634], [-12.318, 8.705, 11.668], [-9.23, 8.684, 11.657], [-6.142, 4.349, 11.664], [-6.16, 8.682, 11.658], [-3.076, 4.342, 11.634], [0.002, 0.005, 11.65], [0.003, 4.365, 11.663], [-12.328, 9.819, 13.155], [-9.235, 9.794, 13.129], [-6.128, 5.428, 13.203], [-9.249, 5.426, 13.142], [-3.08, 5.411, 13.156], [0.007, 1.121, 13.127], [0.002, 5.464, 13.194], [-10.776, 10.796, 13.083], [-10.781, 6.464, 13.143], [-4.604, 6.511, 13.186], [-7.699, 6.432, 13.115], [-1.538, 6.495, 13.161], [-13.85, 10.87, 13.159], [-1.534, 2.14, 13.118], [1.07, 8.7, 14.588], [-11.97, 13.214, 14.836], [-6.31, 13.376, 14.957], [-3.98, 8.886, 14.845], [-1.416, 8.786, 14.628], [-14.538, 13.091, 14.705], [-9.038, 13.386, 14.975], [-6.553, 9.096, 14.998], [-0.199, 6.658, 15.327], [-10.204, 15.564, 15.55], [-7.764, 11.347, 15.518], [-2.356, 11.252, 15.479], [-2.8, 6.711, 15.493], [-12.955, 15.488, 15.497], [-10.524, 11.276, 15.463], [-4.986, 11.296, 15.454], [-1.464, 7.083, 17.608], [-11.553, 15.743, 17.647], [-9.178, 11.434, 17.641], [-3.764, 11.446, 17.654], [-4.136, 7.072, 17.63], [1.155, 7.014, 17.618], [-11.852, 11.37, 17.639], [-6.41, 11.424, 17.629], [0.037, 9.217, 17.373], [-13.079, 13.493, 17.273], [-7.64, 13.534, 17.246], [-5.298, 9.229, 17.279], [-2.629, 9.268, 17.304], [-0.385, 4.864, 17.312], [-10.373, 13.59, 17.342], [-7.995, 9.287, 17.325], [-1.297, 9.982, 19.673], [-14.374, 14.334, 19.673], [-8.99, 14.334, 19.673], [-6.682, 9.982, 19.673], [-1.682, 5.631, 19.673], [-11.682, 14.334, 19.673], [-9.374, 9.982, 19.673], [-3.989, 9.982, 19.673], [-2.835, 7.806, 19.673], [-12.836, 16.51, 19.673], [-10.528, 12.158, 19.673], [-5.143, 12.158, 19.673], [-0.143, 7.806, 19.673], [-13.22, 12.158, 19.673], [-7.836, 12.158, 19.673], [-5.528, 7.806, 19.673], [1.267, 8.532, 21.819], [-11.81, 12.883, 21.819], [-6.425, 12.883, 21.819], [-4.118, 8.532, 21.819], [-1.425, 8.532, 21.819], [-14.503, 12.883, 21.819], [-9.118, 12.883, 21.819], [-6.81, 8.532, 21.819], [-0.271, 6.356, 21.819], [-10.272, 15.059, 21.819], [-7.964, 10.707, 21.819], [-2.579, 10.707, 21.819], [-2.964, 6.356, 21.819], [-12.964, 15.059, 21.819], [-10.656, 10.708, 21.819], [-5.271, 10.708, 21.819]]}, "structure_relaxed_by_DFT": {"cell_angstrom": [[3.077, 4.352, 0.0], [-15.385, 8.703, 0.0], [0.0, 0.0, 27.319]], "elements": ["C", "C", "C", "C", "C", "C", "C", "Si", "Si", "Si", "Si", "Si", "Si", "Si", "C", "C", "C", "C", "C", "C", "C", "Si", "Si", "Si", "Si", "Si", "Si", "Si", "C", "C", "C", "C", "C", "C", "C", "Si", "Si", "Si", "Si", "Si", "Si", "Si", "C", "C", "C", "C", "C", "C", "C", "Si", "Si", "Si", "Si", "Si", "Si", "Si", "C", "C", "C", "C", "C", "C", "C", "Si", "Si", "Si", "Si", "Si", "Si", "Si", "C", "C", "C", "C", "C", "C", "C", "Si", "Si", "Si", "Si", "Si", "Si", "Si", "Cu", "Cu", "Cu", "Cu", "Cu", "Cu", "Cu", "Cu", "Cu", "Cu", "Cu", "Cu", "Au", "Au", "Au", "Au", "Cu", "Cu", "Cu", "Cu", "Cu", "Cu", "Cu", "Cu", "Cu", "Cu", "Cu", "Cu", "Au", "Au", "Au", "Au", "Cu", "Cu", "Cu", "Cu", "Cu", "Cu", "Cu", "Cu", "Cu", "Cu", "Cu", "Cu", "Au", "Au", "Au", "Au", "Cu", "Cu", "Cu", "Cu", "Cu", "Cu", "Cu", "Cu", "Cu", "Cu", "Cu", "Cu", "Au", "Au", "Au", "Au"], "positions_angstrom": [[-10.763, 12.006, 5.5], [-10.763, 7.654, 5.5], [-4.609, 7.654, 5.5], [-7.686, 7.654, 5.5], [-4.609, 3.303, 5.5], [1.545, 3.303, 5.5], [-1.532, 3.303, 5.5], [-12.301, 8.504, 5.724], [-9.224, 8.504, 5.724], [-6.147, 4.153, 5.724], [-6.147, 8.504, 5.724], [-3.07, 4.153, 5.724], [-12.301, 12.856, 5.724], [0.007, 4.153, 5.724], [-12.304, 9.826, 7.006], [-9.228, 9.826, 7.006], [-6.15, 5.474, 7.006], [-9.228, 5.474, 7.006], [-3.073, 5.474, 7.006], [0.004, 1.123, 7.006], [0.004, 5.474, 7.006], [-10.766, 10.889, 6.974], [-10.766, 6.537, 6.974], [-4.612, 6.537, 6.974], [-7.689, 6.537, 6.974], [-1.535, 6.537, 6.974], [1.542, 2.186, 6.974], [-1.535, 2.186, 6.974], [-10.77, 11.967, 8.569], [-10.77, 7.615, 8.569], [-4.616, 7.615, 8.569], [-7.693, 7.615, 8.569], [-4.616, 3.264, 8.569], [1.538, 3.264, 8.569], [-1.539, 3.264, 8.569], [-12.308, 8.703, 8.569], [-9.231, 8.703, 8.569], [-6.154, 4.352, 8.569], [-6.154, 8.703, 8.569], [-3.077, 4.352, 8.569], [0.0, 0.0, 8.569], [0.0, 4.352, 8.569], [-12.307, 9.804, 10.096], [-9.228, 9.798, 10.095], [-6.149, 5.447, 10.101], [-9.229, 5.443, 10.098], [-3.079, 5.447, 10.096], [0.002, 1.103, 10.092], [0.001, 5.454, 10.099], [-10.767, 10.883, 10.097], [-10.77, 6.533, 10.11], [-4.613, 6.534, 10.105], [-7.692, 6.526, 10.096], [-1.54, 6.528, 10.099], [1.541, 2.187, 10.106], [-1.533, 2.182, 10.096], [-10.77, 11.998, 11.626], [-10.77, 7.642, 11.649], [-4.602, 7.634, 11.654], [-7.687, 7.624, 11.636], [-4.617, 3.274, 11.647], [1.538, 3.305, 11.641], [-1.533, 3.295, 11.631], [-12.313, 8.711, 11.65], [-9.228, 8.697, 11.644], [-6.142, 4.358, 11.652], [-6.156, 8.692, 11.644], [-3.078, 4.34, 11.629], [0.003, 0.008, 11.639], [0.003, 4.37, 11.652], [-12.319, 9.848, 13.106], [-9.229, 9.836, 13.088], [-6.133, 5.463, 13.155], [-9.242, 5.466, 13.097], [-3.076, 5.428, 13.129], [0.012, 1.147, 13.096], [0.006, 5.479, 13.161], [-10.773, 10.824, 13.073], [-10.774, 6.499, 13.152], [-4.6, 6.517, 13.164], [-7.694, 6.462, 13.093], [-1.538, 6.494, 13.143], [-13.84, 10.882, 13.154], [-1.537, 2.16, 13.122], [1.122, 8.765, 14.65], [-11.954, 13.216, 14.796], [-6.343, 13.356, 14.886], [-3.966, 8.948, 14.823], [-1.364, 8.89, 14.732], [-14.558, 13.164, 14.756], [-9.051, 13.372, 14.911], [-6.56, 9.109, 14.936], [-0.185, 6.743, 15.328], [-10.221, 15.572, 15.484], [-7.78, 11.34, 15.488], [-2.34, 11.286, 15.432], [-2.779, 6.775, 15.409], [-12.943, 15.475, 15.439], [-10.544, 11.252, 15.434], [-4.992, 11.296, 15.414], [-1.494, 7.074, 17.547], [-11.56, 15.75, 17.573], [-9.209, 11.422, 17.577], [-3.79, 11.438, 17.585], [-4.14, 7.065, 17.555], [1.156, 7.007, 17.552], [-11.872, 11.358, 17.575], [-6.428, 11.409, 17.562], [0.012, 9.2, 17.256], [-13.108, 13.49, 17.228], [-7.667, 13.527, 17.214], [-5.313, 9.226, 17.239], [-2.639, 9.272, 17.24], [-0.418, 4.862, 17.226], [-10.405, 13.586, 17.254], [-8.019, 9.28, 17.246], [-1.307, 9.962, 19.58], [-14.385, 14.314, 19.58], [-9.0, 14.314, 19.58], [-6.692, 9.962, 19.58], [-1.692, 5.61, 19.58], [-11.692, 14.314, 19.58], [-9.384, 9.962, 19.58], [-4.0, 9.962, 19.58], [-2.846, 7.786, 19.58], [-12.846, 16.49, 19.58], [-10.538, 12.138, 19.58], [-5.153, 12.138, 19.58], [-0.153, 7.786, 19.581], [-13.231, 12.138, 19.581], [-7.846, 12.138, 19.581], [-5.538, 7.786, 19.581], [1.257, 8.512, 21.726], [-11.82, 12.863, 21.726], [-6.436, 12.863, 21.726], [-4.128, 8.512, 21.726], [-1.435, 8.512, 21.726], [-14.513, 12.863, 21.726], [-9.128, 12.863, 21.726], [-6.82, 8.512, 21.726], [-0.281, 6.336, 21.726], [-10.282, 15.039, 21.726], [-7.974, 10.687, 21.726], [-2.589, 10.687, 21.726], [-2.974, 6.336, 21.726], [-12.974, 15.039, 21.726], [-10.666, 10.687, 21.726], [-5.282, 10.687, 21.726]]}, "run_times": ["search of a film's placings with PET-MAD (148 atoms): 272 s on 16 vCPUs (AMD EPYC).", "r²SCAN+rVV10 relaxation of a slab, 5 runs (64 to 148 atoms): 63 to 911 s each on 16 vCPUs (AMD EPYC).", "r²SCAN+rVV10 levels of a slab (148 atoms): 289 s on 16 vCPUs (Intel Xeon)."]}